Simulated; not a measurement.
{"formula": "C18H16FeNO3Re", "space_group": "P-1", "property": "Mössbauer parameters", "of": {"nucleus": "57Fe"}, "method": {"name": "r²SCAN+rVV10", "program": "dft", "known_error": "In our tests its isomer shifts missed 37 measured ones by 0.07 mm/s on average, and its splittings were typically a quarter off, but far more in FeSi, FeP and FeSe and where d orbitals are nearly degenerate."}, "notes": ["The parameters are for atoms at rest. Velocities are for the γ ray of 14.41 keV. The splitting has the sign of eQVzz, for the excited level's tabulated quadrupole moment Q of +160 mb (Stone, IAEA, INDC(NDS)-0833, 2021).", "The isomer shift is against α-iron, at room temperature, from the density at the nucleus by a straight line that is fitted to the measured shifts of 37 sites.", "Spin–orbit coupling is left out, which can move the gradients at and beside Re. In our tests it moved some heavy elements' by next to nothing, and Bi's in Bi₂Se₃ by over half."], "caution": "The crystal's structure or ground state is in some doubt; see the notes after the results.", "values": {"sites": {"Fe": {"isomer_shift_mm_per_s": 0.41, "quadrupole_splitting_mm_per_s": 1.87, "Vzz_1e21_V_per_m2": 11.2, "asymmetry": 0.12, "Vzz_axis": "at 35° to its shortest bond (to C)"}}}, "structure": {"cell": {"a": 5.85, "b": 11.445, "c": 13.473, "alpha": 69.09, "beta": 75.63, "gamma": 74.98}, "sites": [["N", "2i", 0.1011, 0.1405, 0.366], ["H", "2i", 0.0014, 0.4616, 0.7628], ["H", "2i", 0.1057, 0.8641, 0.0065], ["H", "2i", 0.1191, 0.4117, 0.0867], ["H", "2i", 0.2384, 0.6299, 0.9831], ["H", "2i", 0.1943, 0.7329, 0.6911], ["H", "2i", 0.2696, 0.8325, 0.3801], ["H", "2i", 0.2332, 0.5369, 0.3992], ["H", "2i", 0.2628, 0.4266, 0.5297], ["H", "2i", 0.314, 0.541, 0.8304], ["H", "2i", 0.3286, 0.0317, 0.0525], ["H", "2i", 0.3321, 0.8877, 0.7419], ["H", "2i", 0.2997, 0.6468, 0.1361], ["H", "2i", 0.381, 1, 0.4244], ["H", "2i", 0.3695, 0.8431, 0.1832], ["H", "2i", 0.4679, 0.2036, 0.1088], ["H", "2i", 0.5149, 0.4338, 0.4233], ["Re", "2i", 0.223, 0.3038, 0.4038], ["Fe", "2i", 0.2405, 0.2886, 0.9284], ["C", "2i", -0.0047, 0.1793, 0.0233], ["C", "2i", 0.0735, 0.6963, 0.9655], ["C", "2i", 0.0393, 0.0411, 0.6878], ["C", "2i", 0.0955, 0.8299, 0.6782], ["C", "2i", 0.1117, 0.13, 0.7181], ["C", "2i", 0.1151, 0.3259, 0.0714], ["C", "2i", 0.1642, 0.928, 0.3607], ["C", "2i", 0.1719, 0.9163, 0.706], ["C", "2i", 0.1752, 0.4087, 0.7817], ["C", "2i", 0.182, 0.2025, 0.7459], ["C", "2i", 0.2268, 0.0213, 0.3858], ["C", "2i", 0.2263, 0.1245, 0.0536], ["C", "2i", 0.2801, 0.282, 0.7761], ["C", "2i", 0.2999, 0.2151, 0.0835], ["C", "2i", 0.3199, 0.4417, 0.443], ["C", "2i", 0.34, 0.4504, 0.8175], ["C", "2i", 0.4548, 0.6489, 0.1647], ["C", "2i", 0.491, 0.7533, 0.1886], ["O", "2i", 0.081, 0.6596, 0.5545], ["O", "2i", 0.3283, 0.3505, 0.2673], ["O", "2i", 0.3899, 0.1734, 0.4823]], "relaxed_in": "r²SCAN+rVV10", "starting_structure": "a measured one from the Crystallography Open Database"}, "ground_state": {"method": "r²SCAN+rVV10", "program": "dft", "energy_above_hull_meV_per_atom": 268, "magnetic_order": "none"}, "notes_on_the_results": {"notes": ["By Löwdin's projections, Fe's d orbitals hold 6.88 electrons, and dxy + dx²−y² − (dxz + dyz)/2 − dz² is +0.62, with z along the axis of Vzz. These counts move charge from anions to cations, so they compare only between sites with like neighbours, and to about 0.03 electron. A positive imbalance makes Vzz more positive, but uneven p orbitals, which aren't counted, often outweigh it.", "The remaining notes are on the crystal's structure and ground state.", "Its volume ends 5% smaller than in the measured structure from which it began. The calculation leaves out thermal and zero-point expansion.", "In our tests on crystals of molecules, so narrow a gap in r²SCAN+rVV10 was typically 40 to 50% narrower than HSE06's."]}, "run_times": {"this_property": ["r²SCAN+rVV10 single point with electric field gradients (80 atoms, 64 k-points): 1.8 min on 16 vCPUs (Intel Xeon).", "r²SCAN+rVV10 single point (80 atoms, 64 k-points): 1.8 min on 16 vCPUs (Intel Xeon).", "Together these used 58 vCPU-minutes."]}}